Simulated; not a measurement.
{"material": "Pnma ZrGe(110) on I4/mmm ZrAl₃(001)", "family": "joints between two conductors", "design": {"substrate": "ZrAl3", "film": "ZrGe", "fit": 1}, "method": "One abrupt interface between two stoichiometric slabs in vacuum, at 0 K, with the film strained to the substrate. Indices are on the axes of each space group's standard setting. Each crystal was relaxed beforehand in r²SCAN+rVV10 in VASP. The learned potential PET-MAD ranked its faces and endings, and with D3 chose the arrangement, and but for magnetic metals and some other magnets set the film's thinning and inner displacements and each slab's far face, which DFT holds as they are. r²SCAN+rVV10 in our DFT code (PAW, 480 eV, dipole correction) relaxed up to 6 Å on each side of the interface, and the same atoms of each slab alone, for up to three pairs of endings. The values are those of the pair with the highest work of separation less the cost of its two cuts, which is the potential's less what the bare slabs gain in DFT.", "check_against_measurements": {"summary": "The works were compared with published values for 30 pairs. The 6 pairs of solid elements, whose values rest on estimated surface energies, were 0.27 J/m² off (root mean square), but the 24 of a metal on a carbide, nitride or boride, mostly measured as liquid drops and then raised by 28% (the median by which the solid metals' calculated surface energies exceed their liquids' measured surface tensions), were 1.3 J/m² too high on average, and their differences hardly beat predicting none (1.15 against 1.26 J/m²). The work functions of 41 faces, nearly all of elements, were 0.31 eV off, and 0.11 eV too low on average. Works between other compounds, and the distance, are unchecked. About a fifth of the library was added after this comparison: most of its magnets, ordered alloys and semimetals, every crystal of over 24 atoms, and those with Pr, Nd or a noble gas.", "properties": {"work of separation": {"bar": "missed, with an error in a change of 1.18 J/m², against a bar of 0.45 and 1.44 for predicting no change", "least_change_taken_as_resolved": "1.45 J/m²"}, "contact potential": {"bar": "missed, with an error in a change of 0.41 eV, against a bar of 0.30 and 0.82 for predicting no change", "least_change_taken_as_resolved": "0.45 eV"}}}, "warnings": ["Nothing tests how far the two crystals would react in time, or whether this interface could be grown. Other faces, endings or oxygen contents can give very different values."], "caution": "Some of these results are doubtful; see the notes after them.", "substrate": {"formula": "ZrAl3", "space_group": "I4/mmm", "lattice_lengths_A": [3.994, 3.994, 17.179], "face": "(001)", "cells_in_the_ending": 1, "outer_planes_before_relaxing": "ZrAl, Al₂ at 2.2 Å", "on_the_relaxed_bare_face": "each element's outermost atom lies at a depth of 0.0 Å for Al and 0.2 Å for Zr", "bare_work_function_eV": 4.26}, "film": {"formula": "ZrGe", "space_group": "Pnma", "lattice_lengths_A": [7.081, 3.903, 5.399], "face": "(110)", "cells_in_the_ending": 1, "outer_planes_before_relaxing": "Ge, Zr at 0.4 Å, Zr at 0.9 Å, Ge at 1.4 Å", "on_the_relaxed_bare_face": "each element's outermost atom lies at a depth of 0.0 Å for Ge and 0.6 Å for Zr", "note": "The lattice lengths are the unstrained crystal's, and the bare levels the strained film's.", "bare_work_function_eV": 3.99}, "fit": "3 cells of ZrGe(110) on 8 of ZrAl₃(001), with [1-10] along [010], in 127.6 Å² and 212 atoms; the film is strained by −1.2% and −1.4% in the plane and +0.9% along its normal", "values": {"work_of_separation_J_per_m2": 2.19, "shortest_distance_across_A": 2.51, "contact_potential_eV": -0.28}, "standard_errors": {"work_of_separation_J_per_m2": 0.05, "contact_potential_eV": 0.14, "shortest_distance_across_A": 0.01}, "definitions": {"work_of_separation_J_per_m2": "The energy to part the interface into two relaxed slabs, with the film still strained.", "shortest_distance_across_A": "The shortest distance between an atom of the substrate and one of the film.", "contact_potential_eV": "The film's work function less the substrate's, on the bare faces that join.", "standard_errors": "Rough allowances for tied endings, a field in a slab, charge in r²SCAN's bands or a semimetal's gap on the k-mesh. They aren't statistical, and leave out the method's own error."}, "search": ["the learned potential PET-MAD, with D3's dispersion, relaxed 32 placings of 4 pairs of endings, and has a work of separation of 2.40 J/m² for this one", "ZrAl₃ ends, before relaxing and in one cell of its face, in ZrAl, Al₂ at 2.2 Å", "ZrGe ends, before relaxing and in one cell of its face, in Ge, Zr at 0.4 Å, Zr at 0.9 Å, Ge at 1.4 Å"], "other_endings": ["in the same DFT with ZrAl₃ ending in Al₂, ZrAl at 2.2 Å and ZrGe ending in Zr, Ge at 0.4 Å, Ge at 0.8 Å, Zr at 1.2 Å, which ranks 0.05 J/m² behind: contact potential −0.55 eV and work of separation 2.09 J/m², with a bare work function of 4.24 eV for ZrAl₃, a bare work function of 3.69 eV for ZrGe and Ge–Al nearest across (its joined cell's furthest atom, of Al, moved 0.68 Å)", "in the same DFT with ZrAl₃ ending in Al₂, ZrAl at 2.2 Å, which ranks 0.17 J/m² behind: contact potential −0.26 eV and work of separation 1.98 J/m², with a bare work function of 4.24 eV for ZrAl₃ and Ge–Al nearest across (its joined cell's furthest atom, of Ge, moved 0.61 Å)", "another pair of endings ties with the first, in this ranking or in the potential's alone, so its values could have come first"], "bonding": "shortest distance across 2.51 Å (Ge–Al, the film's atom first); contacts within 1.17 times their covalent radii and 0.7 Å of both atoms' shortest: Ge–Al 3.9 per nm² at 2.51–2.81 Å, Ge–Zr 8.6 per nm² at 2.69–3.29 Å, Zr–Al 5.5 per nm² at 2.75–3.24 Å, Zr–Zr 7.8 per nm² at 2.89–3.82 Å", "structure": {"cell_A": [[7.988, 0.0, 0.0], [0.0, 15.976, 0.0], [0.0, 0.0, 43.2]], "symbols": "Al Al Al Zr Al Al Zr Al Al Al Al Zr Al Al Zr Al Al Al Al Zr Al Al Zr Al Al Al Al Zr Al Al Zr Al Al Al Al Zr Al Al Zr Al Al Al Al Zr Al Al Zr Al Al Al Al Zr Al Al Zr Al Al Al Al Zr Al Al Zr Al Al Al Al Zr Al Al Zr Al Al Al Al Zr Al Al Zr Al Al Al Al Zr Al Al Zr Al Al Al Al Zr Al Al Zr Al Al Al Al Zr Al Al Zr Al Al Al Al Zr Al Al Zr Al Al Al Al Zr Al Al Zr Al Al Al Al Zr Al Al Zr Al Ge Zr Zr Ge Ge Zr Zr Ge Ge Zr Zr Ge Ge Zr Zr Ge Ge Zr Zr Ge Ge Zr Zr Ge Ge Zr Zr Ge Ge Zr Zr Ge Ge Zr Zr Ge Ge Zr Zr Ge Ge Zr Zr Ge Ge Zr Zr Ge Ge Zr Zr Ge Ge Zr Zr Ge Ge Zr Zr Ge Ge Zr Zr Ge Ge Zr Zr Ge Ge Zr Zr Ge Ge Zr Zr Ge Ge Zr Zr Ge Ge Zr Zr Ge", "substrate_atoms": 128, "positions_from_the_learned_potential_A": [[1.99, 3.99, 7.48], [3.99, 2.0, 7.47], [7.98, 15.98, 9.58], [1.99, 2.0, 9.67], [3.99, 2.0, 11.71], [1.99, 3.99, 11.71], [2.0, 2.0, 13.73], [3.99, 3.99, 13.84], [3.99, 2.0, 15.98], [2.0, 3.99, 15.98], [2.0, 2.0, 18.11], [4.0, 3.98, 18.22], [2.01, 0.0, 20.27], [7.94, 1.97, 20.23], [0.05, 0.1, 22.38], [2.01, 2.09, 22.09], [1.99, 7.99, 7.48], [3.99, 5.99, 7.47], [7.98, 3.99, 9.58], [1.99, 5.99, 9.67], [3.99, 5.99, 11.71], [1.99, 7.99, 11.71], [2.0, 5.99, 13.73], [3.99, 7.99, 13.84], [3.99, 5.99, 15.98], [2.0, 7.99, 15.98], [2.0, 6.0, 18.06], [3.99, 8.0, 18.19], [2.04, 4.04, 20.22], [7.98, 6.01, 20.18], [7.95, 4.04, 22.11], [2.05, 6.07, 22.27], [1.99, 11.98, 7.48], [3.99, 9.98, 7.47], [7.98, 7.99, 9.58], [1.99, 9.98, 9.67], [3.99, 9.98, 11.71], [1.99, 11.98, 11.71], [2.0, 9.98, 13.73], [3.99, 11.98, 13.84], [3.99, 9.98, 15.98], [2.0, 11.98, 15.98], [2.0, 9.99, 18.07], [4.0, 11.99, 18.24], [2.06, 7.97, 20.25], [0.02, 10.02, 20.23], [7.9, 7.97, 22.15], [2.04, 9.89, 22.18], [1.99, 15.98, 7.48], [3.99, 13.98, 7.47], [7.98, 11.98, 9.58], [1.99, 13.98, 9.67], [3.99, 13.98, 11.71], [1.99, 15.98, 11.71], [2.0, 13.98, 13.73], [3.99, 15.98, 13.84], [3.99, 13.98, 15.98], [2.0, 15.98, 15.98], [2.01, 13.98, 18.11], [4.01, 0.0, 18.25], [2.0, 11.95, 20.28], [7.97, 13.97, 20.28], [0.01, 11.84, 22.52], [1.99, 13.94, 22.03], [5.99, 3.99, 7.48], [7.98, 2.0, 7.47], [3.99, 15.98, 9.58], [5.99, 2.0, 9.67], [7.98, 2.0, 11.71], [5.99, 3.99, 11.71], [5.99, 2.0, 13.73], [7.99, 3.99, 13.84], [7.99, 2.0, 15.98], [5.99, 3.99, 15.98], [5.99, 1.99, 18.05], [7.98, 3.99, 18.24], [6.0, 15.97, 20.31], [4.05, 1.99, 20.33], [4.01, 15.92, 22.45], [5.94, 2.05, 23.03], [5.99, 7.99, 7.48], [7.98, 5.99, 7.47], [3.99, 3.99, 9.58], [5.99, 5.99, 9.67], [7.98, 5.99, 11.71], [5.99, 7.99, 11.71], [5.99, 5.99, 13.73], [7.99, 7.99, 13.84], [7.99, 5.99, 15.98], [5.99, 7.99, 15.98], [5.98, 5.99, 18.07], [7.98, 8.0, 18.23], [5.93, 3.98, 20.25], [3.99, 6.04, 20.3], [3.98, 4.01, 22.45], [5.95, 5.95, 22.24], [5.99, 11.98, 7.48], [7.98, 9.98, 7.47], [3.99, 7.99, 9.58], [5.99, 9.98, 9.67], [7.98, 9.98, 11.71], [5.99, 11.98, 11.71], [5.99, 9.98, 13.73], [7.99, 11.98, 13.84], [7.99, 9.98, 15.98], [5.99, 11.98, 15.98], [5.99, 9.99, 18.07], [0.0, 11.98, 18.22], [5.9, 7.99, 20.25], [3.98, 9.95, 20.3], [4.11, 8.02, 22.77], [5.97, 9.98, 22.09], [5.99, 15.98, 7.48], [7.98, 13.98, 7.47], [3.99, 11.98, 9.58], [5.99, 13.98, 9.67], [7.98, 13.98, 11.71], [5.99, 15.98, 11.71], [5.99, 13.98, 13.73], [7.99, 15.98, 13.84], [7.99, 13.98, 15.98], [5.99, 15.98, 15.98], [6.0, 13.98, 18.1], [7.99, 0.0, 18.23], [6.02, 12.0, 20.29], [4.04, 13.97, 20.28], [4.07, 12.0, 22.39], [6.12, 14.0, 22.31], [1.27, 7.15, 35.73], [0.64, 9.8, 35.06], [3.6, 8.47, 34.53], [2.99, 11.08, 34.59], [6.27, 8.44, 34.12], [5.45, 11.17, 33.4], [0.55, 7.18, 32.99], [7.72, 9.97, 32.52], [3.16, 7.24, 32.19], [2.37, 9.85, 31.78], [5.48, 8.46, 31.3], [4.66, 11.0, 30.8], [0.11, 8.36, 30.51], [7.28, 11.14, 30.06], [2.41, 7.19, 29.55], [1.59, 9.97, 29.14], [5.05, 7.35, 28.82], [4.22, 9.9, 28.29], [7.31, 8.5, 27.78], [6.51, 11.11, 27.38], [1.98, 8.39, 27.17], [1.12, 11.16, 26.69], [4.25, 7.22, 26.23], [3.59, 9.83, 25.46], [6.48, 7.4, 24.71], [6.21, 9.99, 24.89], [1.21, 8.56, 24.67], [2.2, 11.5, 24.24], [1.27, 12.48, 35.73], [0.64, 15.13, 35.06], [3.6, 13.8, 34.53], [2.99, 0.43, 34.59], [6.27, 13.77, 34.12], [5.45, 0.52, 33.4], [0.55, 12.51, 32.99], [7.72, 15.29, 32.52], [3.16, 12.57, 32.19], [2.37, 15.17, 31.78], [5.48, 13.79, 31.3], [4.66, 0.35, 30.8], [0.11, 13.68, 30.51], [7.28, 0.49, 30.06], [2.41, 12.52, 29.55], [1.6, 15.3, 29.15], [5.03, 12.68, 28.77], [4.21, 15.23, 28.3], [7.32, 13.83, 27.79], [6.49, 0.44, 27.42], [1.97, 13.73, 27.19], [1.12, 0.52, 26.73], [4.2, 12.52, 26.11], [3.54, 15.21, 25.54], [6.76, 12.63, 25.04], [6.13, 15.26, 24.96], [1.13, 14.01, 24.66], [2.07, 0.71, 24.21], [1.27, 1.83, 35.73], [0.64, 4.48, 35.06], [3.6, 3.14, 34.53], [2.99, 5.75, 34.59], [6.27, 3.12, 34.12], [5.45, 5.85, 33.4], [0.55, 1.86, 32.99], [7.72, 4.64, 32.52], [3.16, 1.92, 32.19], [2.37, 4.52, 31.78], [5.48, 3.14, 31.3], [4.66, 5.68, 30.8], [0.11, 3.03, 30.51], [7.28, 5.82, 30.06], [2.41, 1.87, 29.55], [1.62, 4.64, 29.16], [4.99, 2.03, 28.71], [4.23, 4.59, 28.25], [7.33, 3.21, 27.86], [6.54, 5.8, 27.36], [2.04, 3.1, 27.16], [1.21, 5.83, 26.75], [4.23, 1.94, 25.87], [3.38, 4.81, 25.25], [6.95, 1.93, 25.37], [6.04, 4.56, 24.95], [1.19, 3.25, 24.67], [0.39, 5.89, 24.17]], "relaxed_positions_A": [[1.99, 3.99, 7.48], [3.99, 2.0, 7.47], [7.98, 15.98, 9.58], [1.99, 2.0, 9.67], [3.99, 2.0, 11.71], [1.99, 3.99, 11.71], [2.0, 2.0, 13.73], [3.99, 3.99, 13.84], [3.99, 2.0, 15.98], [2.0, 3.99, 15.98], [2.0, 2.0, 18.13], [3.99, 3.99, 18.23], [2.0, 0.02, 20.26], [7.94, 1.98, 20.26], [0.04, 0.08, 22.41], [1.98, 2.08, 22.12], [1.99, 7.99, 7.48], [3.99, 5.99, 7.47], [7.98, 3.99, 9.58], [1.99, 5.99, 9.67], [3.99, 5.99, 11.71], [1.99, 7.99, 11.71], [2.0, 5.99, 13.73], [3.99, 7.99, 13.84], [3.99, 5.99, 15.98], [2.0, 7.99, 15.98], [2.0, 5.99, 18.08], [3.99, 7.99, 18.22], [2.02, 4.04, 20.24], [7.96, 6.0, 20.21], [7.96, 4.03, 22.17], [2.03, 6.05, 22.32], [1.99, 11.98, 7.48], [3.99, 9.98, 7.47], [7.98, 7.99, 9.58], [1.99, 9.98, 9.67], [3.99, 9.98, 11.71], [1.99, 11.98, 11.71], [2.0, 9.98, 13.73], [3.99, 11.98, 13.84], [3.99, 9.98, 15.98], [2.0, 11.98, 15.98], [2.0, 9.99, 18.08], [4.0, 11.99, 18.24], [2.02, 7.97, 20.25], [0.01, 10.03, 20.24], [7.89, 7.97, 22.18], [1.99, 9.91, 22.19], [1.99, 15.98, 7.48], [3.99, 13.98, 7.47], [7.98, 11.98, 9.58], [1.99, 13.98, 9.67], [3.99, 13.98, 11.71], [1.99, 15.98, 11.71], [2.0, 13.98, 13.73], [3.99, 15.98, 13.84], [3.99, 13.98, 15.98], [2.0, 15.98, 15.98], [2.0, 13.99, 18.1], [4.0, 0.01, 18.24], [1.99, 11.97, 20.27], [7.97, 13.98, 20.27], [-0.01, 11.91, 22.59], [1.98, 13.97, 22.03], [5.99, 3.99, 7.48], [7.98, 2.0, 7.47], [3.99, 15.98, 9.58], [5.99, 2.0, 9.67], [7.98, 2.0, 11.71], [5.99, 3.99, 11.71], [5.99, 2.0, 13.73], [7.99, 3.99, 13.84], [7.99, 2.0, 15.98], [5.99, 3.99, 15.98], [5.99, 2.0, 18.08], [7.98, 3.99, 18.23], [5.99, 15.99, 20.32], [4.05, 2.0, 20.36], [4.0, 15.93, 22.49], [5.97, 2.04, 22.96], [5.99, 7.99, 7.48], [7.98, 5.99, 7.47], [3.99, 3.99, 9.58], [5.99, 5.99, 9.67], [7.98, 5.99, 11.71], [5.99, 7.99, 11.71], [5.99, 5.99, 13.73], [7.99, 7.99, 13.84], [7.99, 5.99, 15.98], [5.99, 7.99, 15.98], [5.98, 5.99, 18.09], [7.98, 7.99, 18.23], [5.93, 3.98, 20.28], [4.0, 6.0, 20.31], [3.95, 3.99, 22.52], [5.94, 5.94, 22.3], [5.99, 11.98, 7.48], [7.98, 9.98, 7.47], [3.99, 7.99, 9.58], [5.99, 9.98, 9.67], [7.98, 9.98, 11.71], [5.99, 11.98, 11.71], [5.99, 9.98, 13.73], [7.99, 11.98, 13.84], [7.99, 9.98, 15.98], [5.99, 11.98, 15.98], [5.99, 9.99, 18.08], [-0.0, 11.99, 18.22], [5.94, 7.99, 20.25], [3.97, 9.98, 20.29], [4.04, 8.04, 22.51], [5.98, 10.0, 22.13], [5.99, 15.98, 7.48], [7.98, 13.98, 7.47], [3.99, 11.98, 9.58], [5.99, 13.98, 9.67], [7.98, 13.98, 11.71], [5.99, 15.98, 11.71], [5.99, 13.98, 13.73], [7.99, 15.98, 13.84], [7.99, 13.98, 15.98], [5.99, 15.98, 15.98], [5.99, 13.99, 18.11], [7.98, 0.01, 18.22], [6.02, 12.01, 20.29], [4.05, 14.0, 20.27], [4.04, 12.02, 22.37], [6.07, 14.02, 22.29], [1.28, 7.14, 35.8], [0.65, 9.79, 35.13], [3.61, 8.45, 34.6], [3.0, 11.06, 34.66], [6.28, 8.43, 34.19], [5.46, 11.16, 33.47], [0.56, 7.17, 33.06], [7.74, 9.95, 32.59], [3.17, 7.23, 32.26], [2.38, 9.83, 31.85], [5.5, 8.45, 31.37], [4.67, 10.99, 30.87], [0.12, 8.34, 30.58], [7.29, 11.12, 30.13], [2.42, 7.18, 29.62], [1.61, 9.95, 29.19], [5.06, 7.31, 28.86], [4.24, 9.88, 28.37], [7.33, 8.48, 27.87], [6.53, 11.08, 27.44], [1.99, 8.36, 27.2], [1.18, 11.14, 26.75], [4.27, 7.19, 26.23], [3.59, 9.8, 25.59], [6.45, 7.37, 24.66], [6.19, 9.97, 24.95], [1.18, 8.55, 24.7], [2.23, 11.44, 24.28], [1.28, 12.46, 35.8], [0.65, 15.11, 35.13], [3.61, 13.78, 34.6], [3.0, 0.41, 34.66], [6.28, 13.75, 34.19], [5.46, 0.51, 33.47], [0.56, 12.49, 33.06], [7.74, 15.28, 32.59], [3.17, 12.55, 32.26], [2.38, 15.16, 31.85], [5.5, 13.77, 31.37], [4.67, 0.34, 30.87], [0.12, 13.67, 30.58], [7.29, 0.47, 30.13], [2.42, 12.5, 29.62], [1.62, 15.28, 29.21], [5.04, 12.66, 28.83], [4.23, 15.22, 28.36], [7.35, 13.82, 27.88], [6.52, 0.42, 27.44], [2.01, 13.72, 27.23], [1.17, 0.51, 26.77], [4.22, 12.51, 26.16], [3.62, 15.21, 25.59], [6.87, 12.59, 25.2], [6.19, 15.2, 24.95], [1.26, 13.94, 24.69], [2.04, 0.68, 24.25], [1.28, 1.81, 35.8], [0.65, 4.46, 35.13], [3.61, 3.13, 34.6], [3.0, 5.74, 34.66], [6.28, 3.1, 34.19], [5.46, 5.83, 33.47], [0.56, 1.84, 33.06], [7.74, 4.63, 32.59], [3.17, 1.9, 32.26], [2.38, 4.51, 31.85], [5.5, 3.12, 31.37], [4.67, 5.66, 30.87], [0.12, 3.02, 30.58], [7.29, 5.8, 30.13], [2.42, 1.85, 29.62], [1.64, 4.62, 29.23], [5.02, 2.0, 28.81], [4.25, 4.55, 28.34], [7.34, 3.18, 27.94], [6.55, 5.8, 27.42], [2.04, 3.08, 27.21], [1.22, 5.81, 26.81], [4.25, 1.94, 26.0], [3.43, 4.68, 25.43], [6.96, 1.9, 25.4], [6.09, 4.53, 25.02], [1.2, 3.23, 24.72], [0.42, 5.89, 24.24]], "largest_force_eV_per_A": 0.068}, "notes_on_the_results": {"warnings": ["The joined cell has rearranged, moving an atom of Ge in ZrGe by 1.9 Å, and another search could end elsewhere."]}, "run_times": ["structure search with the learned potential PET-MAD and D3 (212 atoms): 395 s on 16 vCPUs (AMD EPYC).", "r²SCAN+rVV10 relaxation of a slab in our DFT code, 7 runs (84 to 212 atoms): 85 to 1,048 s each on 16 vCPUs (Intel Xeon).", "r²SCAN+rVV10 single point of a slab in our DFT code, 7 runs (84 to 212 atoms): 46 to 561 s each on 16 vCPUs (Intel Xeon)."]}